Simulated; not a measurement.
{"formula": "BaCu4Se4", "space_group": "I4/m", "property": "orbital make-up of the electronic states", "method": {"name": "r²SCAN, with Löwdin's projections of the states", "program": "our DFT code", "known_error": "In our tests on 61 crystals, our DFT code and VASP agreed within 0.05 eV on a centre and 1 point on a share nine times in ten, but another choice of orbitals often changes a share by 10 to 60% of itself, and typically moves a centre by 0.1 eV, or by 0.3 for an early metal's d and 0.7 for a metal's p."}, "notes": ["Our DFT code projects the states on free atoms' orbitals, made orthogonal by Löwdin's method, and our own script averages over energy, so counts and shares are approximate.", "A shell's centre is the mean energy of the middle 80% of its filled states, over all its element's atoms, and its marks are the means around their 10% and 90% points. Its count includes its share of the bonds, so a formally empty shell has one too.", "Energies are from the Fermi level, and states are counted down to −12 eV, or −17 for Ba 5p and Se 4p. A shell may have gaps between its marks, so its centre is a mean and needn't be a level. Weight in a distant band can pull a mark far out, and the centre too.", "Densities of states are of both spins, and are converged to about 5%, except beside narrow peaks and in dips. Those at the Fermi level are averaged over about 0.1 eV, so beside a steep edge they take in its tail.", "The rest of the states lies in shells that aren't named, such as most elements' outer s, or in no orbital, as between the atoms. Most metals' empty p shells aren't projected on, so their neighbours' counts and shares take in part of that weight.", "The empty d shell of Ba is projected on for the shares, and not for the counts.", "The d shell of Ba is wide enough to take in part of the neighbours' states, so its weight at the Fermi level can be too high.", "These states are calculated without spin–orbit coupling, which would split Ba 5p and Se 4p."], "structure": {"cell": {"a": 9.787, "c": 4.074}, "sites": [["Ba", "2a", 0, 0, 0], ["Cu", "8h", 0.0796, 0.3884, 0], ["Se", "8h", 0.2372, 0.5762, 0]], "relaxed_in": "r²SCAN", "starting_structure": "a calculated one from the Alexandria database"}, "values": {"filled_shells": {"Ba 5p": {"electrons_per_atom": 6.0, "centre_eV": -13.13, "lower_mark_eV": -13.9, "upper_mark_eV": -12.5}, "Cu 3d": {"electrons_per_atom": 9.7, "centre_eV": -2.37, "lower_mark_eV": -3.8, "upper_mark_eV": -1.0}, "Se 4p": {"electrons_per_atom": 4.9, "centre_eV": -2.78, "lower_mark_eV": -5.0, "upper_mark_eV": -0.3}}, "states_at_the_fermi_level_per_eV_per_atom": 0.81, "mean_states_per_eV_per_atom_in_ranges_from_the_fermi_level": {"−1.5 to 0 eV": 0.93, "−0.3 to 0 eV": 1.15, "0 to 0.3 eV": 0.55, "0 to 1.5 eV": 0.15}, "shares_at_the_fermi_level_percent": {"Se 4p": 61, "Cu 3d": 34, "Ba 5d": 2, "the rest": 4}, "states_at_the_fermi_level_per_eV_per_atom_of_its_element": {"Ba 5d": 0.15, "Cu 3d": 0.61, "Se 4p": 1.1}}, "ground_state": {"method": "r²SCAN", "program": "our DFT code", "energy_above_hull_meV_per_atom": 99, "magnetic_order": "none"}, "notes_on_the_results": {"notes": ["Within 1.5 eV of the Fermi level the density of states, per eV and atom and averaged over about 0.1 eV, is highest (1.51) at −0.35 eV. It stays above half of that from −0.78 to +0.03 eV. Within 1.5 eV of the Fermi level it is lowest (0.000) at +1.30 eV."]}, "run_times": {"this_property": ["Our DFT code, r²SCAN single point with density of states, 2 runs (9 atoms, 10×10×10 k-mesh, 18×18×18 k-mesh for the density of states): 95 s to 1.8 min each on 16 vCPUs (Intel Xeon).", "Of these, the runs added for the analysis of the shells (methods run: r²SCAN) used 25 vCPU-minutes.", "Of these, the runs added for the analysis of the Fermi level (methods run: r²SCAN) used 29 vCPU-minutes.", "A calculation may also rest on runs that weren't added for it."]}}